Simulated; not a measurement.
{"formula": "LiPuF4", "space_group": "I4_1/a", "property": "band gap", "method": {"name": "HSE06, without phonons or spin–orbit coupling", "program": "dft", "known_error": "We have no test on such magnets, and in our tests on four magnetic dioxides of actinides HSE06 missed the measured gap by 0.3 eV on average."}, "notes": ["Spin–orbit coupling, which is left out, splits a partly filled f shell, and may change this gap markedly.", "Coordinates of k are in the reciprocal axes of the conventional cell.", "The remaining notes are on the crystal's structure and ground state.", "A partly filled 5f shell has several states in r²SCAN, and a calculation can end in one that is up to 0.1 eV per atom above the lowest, with another gap and another ranking of the magnetic orders.", "r²SCAN puts the filled 5f levels of plutonium too high and the empty ones too low, so the real gap may be much wider than r²SCAN's, as it was by 1.5 to 2 eV in our tests of three dioxides.", "r²SCAN can choose the wrong magnetic order, or give one to a crystal that really has none."], "caution": "The crystal's structure or ground state is in some doubt; see the notes after the results.", "structure": {"origin_choice": 2, "cell": {"a": 5.272, "c": 11.392}, "sites": [["Li", "4a", 0, 0.25, 0.125], ["Pu", "4b", 0, 0.25, 0.625], ["F", "16f", 0.1603, 0.0189, 0.7916]], "relaxed_in": "r²SCAN", "starting_structure": "a calculated one from the Alexandria database"}, "values": {"band_gap_eV": 3.72, "gap_type": "direct", "valence_top_at": "zone-boundary point k = (0.5, 0.5, 0)", "conduction_bottom_at": "zone-boundary point k = (0.5, 0.5, 0)", "least_direct_gap_eV": 3.72, "band_gap_with_spin_orbit_eV": null}, "ground_state": {"method": "r²SCAN", "program": "dft", "energy_above_hull_meV_per_atom": 46, "band_gap_eV": 1.03, "band_gap_with_spin_orbit_eV": 0.86, "magnetic_order": "antiferromagnetic"}, "notes_on_the_results": {"notes": ["The valence bands are as high at the zone-boundary point k = (0.5, 0, 0.5), to within 0.01 eV.", "HSE06 with spin–orbit coupling isn't set up here for magnets. The change that the coupling makes in r²SCAN would leave a gap of 3.55 eV, but what it does to this partly filled shell there needn't hold in HSE06.", "The remaining notes are on the crystal's structure and ground state.", "The ground state's moments on plutonium are the spins alone, without the orbital moments that spin–orbit coupling brings. The real moments on plutonium, and their order, may be quite different, or they may vanish.", "A distortion to a lower symmetry strains the crystal by up to 0.8% and shifts atoms by up to 0.06 Å, which is averaged out in the structure that is given."]}, "run_times": {"this_property": ["HSE06 single point with band energies, 2 runs (12 atoms, 48 k-points, bands at 4 k-points, spin-polarised): 6.8 to 14 min each on 16 vCPUs (Intel Xeon).", "PBEsol+U single point, 2 runs (12 atoms, 3×3×3 k-mesh, spin-polarised): 16 to 38 s each on 4 vCPUs (Intel Xeon).", "PBEsol+U search for the lowest filling of the orbitals (12 atoms, 3×3×3 k-mesh, spin-polarised, light settings): 73 s on 4 vCPUs (Intel Xeon).", "Together these used 5.8 vCPU-hours."]}}